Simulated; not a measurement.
{"formula": "LiCaCrF6", "space_group": "P-31c", "property": "band gap and magnetic moments under pressure", "method": {"name": "r²SCAN+U (U = 1 eV on Cr), from cells of slightly less and more volume with the shape and atoms relaxed, at 0 K", "program": "dft", "known_error": "In our tests of r²SCAN on nine mostly stiff crystals without moments, the gap's dE/d ln V was on average 1.0 eV from the measured one and its dE/dP 7 meV per GPa, though a soft crystal's error per GPa can be many times that, and those tests say nothing of a magnet's slopes."}, "notes": ["The remaining notes are on the crystal's structure and ground state.", "In our tests on five chlorides and bromides, the gap in r²SCAN with a U was up to 1.5 eV too narrow. We have tested no fluoride, whose gap may be several eV too narrow.", "r²SCAN+U can choose the wrong magnetic order, or give one to a crystal that really has none."], "caution": "Some of these results are doubtful; see the notes after them.", "values": {"gap_slope_with_pressure_meV_per_GPa": 14.1, "gap_slope_with_log_volume_eV": -1.0, "least_direct_gap_slope_with_log_volume_eV": -1.03, "log_moment_slope_with_log_volume": 0.03, "hydrostatic_bulk_modulus_GPa": 70.6}, "structure": {"cell": {"a": 5.085, "c": 9.791}, "sites": [["Li", "2c", "1/3", "2/3", 0.25], ["Ca", "2b", 0, 0, 0], ["Cr", "2d", "2/3", "1/3", 0.25], ["F", "12i", 0.0147, 0.3633, 0.6404]], "relaxed_in": "r²SCAN+U (U = 1 eV on Cr)", "starting_structure": "a calculated one from the Materials Project"}, "ground_state": {"method": "r²SCAN+U", "program": "dft", "energy_above_hull_meV_per_atom": 0, "band_gap_eV": 4.27, "magnetic_order": "ferromagnetic", "kind_of_order_is_decided_in_this_method": false}, "notes_on_the_results": {"notes": ["With 2% less and more volume (steps of 0.02 in ln V), and the shape and atoms relaxed, in the same magnetic order, the pressure changes by +1.48 and −1.35 GPa, which is a bulk modulus of 70.6 GPa. Each 1% of volume changes a by 0.32% and c by 0.36%.", "The r²SCAN+U gap changes by +20 meV when squeezed and by −20 meV when stretched, so dE/d ln V is −1.00 eV and dE/dP is 14.1 meV per GPa.", "The least direct gap changes by +21 meV when squeezed and by −20 meV when stretched, so its dE/d ln V is −1.03 eV and its dE/dP is 14.7 meV per GPa.", "The integral of the spin density's size, which is 0.35 μB per atom, changes by −0.06% when squeezed and by +0.05% when stretched, so d ln m/d ln V is 0.03. The net moment doesn't change.", "A slope of under 1 eV in the volume is within the method's error, so even its sign is unsure.", "The remaining notes are on the crystal's structure and ground state.", "The magnetic order is undecided, since the lowest states are too close to rank with confidence.", "The gap depends on the order: in r²SCAN+U and on the same k-points, another state, with opposed spins and no net moment, has a gap that is 0.06 eV wider."]}, "run_times": {"this_property": ["r²SCAN+U relaxation in a fixed cell, 7 runs (18 atoms, 256 k-points, spin-polarised): from 11 s (1 step) to 23 s (3 steps) on 16 vCPUs (AMD EPYC), summing to 2.1 min.", "r²SCAN+U single point with band energies, 3 runs (18 atoms, 256 k-points, bands at 34 k-points, spin-polarised): 13 to 16 s each on 16 vCPUs (AMD EPYC), summing to 45 s.", "Together these used 46 vCPU-minutes."]}}